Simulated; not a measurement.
{"formula": "Ca2AgSi", "space_group": "P2_1/m", "property": "relaxed structure and formation energy", "method": {"name": "r²SCAN", "program": "dft", "known_error": "On alloys and other crystals with few anions or none in our tests, it missed measured formation enthalpies by 0.05 eV per atom and volumes by 1.5% on average. Its competing phases and elements may have used any of our builds. Put on one zero, their energies agreed within 0.13 meV per atom in nine of ten, but about one magnetic run in fifty ended in another state."}, "notes": ["A learned potential took the relaxation's first steps, and DFT finished it. No distortion of lower symmetry was looked for, except any that an order of spins or orbitals brings, so the crystal may be unstable against one.", "The hull is built from a list of measured and predicted phases of these elements, in the same method. Most of those were relaxed by a learned potential and then loosely by DFT, which in a few left the potential's cell as it was.", "In our tests the cohesive energies of 22 transition metals missed by 0.4 eV per atom on average, and a compound carries its elements' errors in proportion.", "The states at the Fermi level are averaged over about 0.1 eV.", "A label such as Ca1 counts that element's sites, in the structure's order.", "The formation energy is relative to fcc Ca, fcc Ag and diamond Si."], "values": {"formation_energy_eV_per_atom": -0.403, "energy_above_hull_meV_per_atom": 60, "cohesive_energy_eV_per_atom": 3.33, "band_gap_eV": 0.0, "states_at_fermi_level_per_eV_per_atom": 0.59, "unenhanced_sommerfeld_coefficient_mJ_per_K2_per_mol_of_atoms": 1.39, "density_g_per_cm3": 3.51, "volume_Å3_per_atom": 25.58, "magnetic_order": "none", "dimensions_of_bonding": 3, "is_polar": false, "nearest_neighbours_Å": {"Ag–Si": 2.64, "Ca–Ag": 3.01}, "neighbours": {"Ca1": "4 Ag (1 at 3.01, 2 at 3.20 and 1 at 3.31 Å), 3 Si (1 at 3.08 and 2 at 3.18 Å) and 6 Ca (2 at 3.77, 2 at 3.85 and 2 at 3.93 Å)", "Ca2": "3 Ag (1 at 3.04 and 2 at 3.20 Å), 4 Si (1 at 3.11, 1 at 3.12 and 2 at 3.16 Å) and 6 Ca (2 at 3.83, 2 at 3.85 and 2 at 3.91 Å)", "Ag": "2 Si at 2.64 Å (117° apart) and 7 Ca at 3.01 to 3.31 Å", "Si": "2 Ag at 2.64 Å (117° apart) and 7 Ca at 3.08 to 3.18 Å"}, "lowest_mixture_of_other_formulas": [{"formula": "Ca5Si3", "space_group": "I4/mcm", "share_of_atoms": 0.5, "formation_energy_eV_per_atom": -0.564, "structure_is_from": "the Materials Project"}, {"formula": "CaAg2", "space_group": "Imma", "share_of_atoms": 0.375, "formation_energy_eV_per_atom": -0.28, "structure_is_from": "the Materials Project"}, {"formula": "CaSi", "space_group": "Cmcm", "share_of_atoms": 0.125, "formation_energy_eV_per_atom": -0.609, "structure_is_from": "the Materials Project"}], "energy_above_that_mixture_meV_per_atom": 60}, "structure": {"cell": {"a": 5.854, "b": 4.502, "c": 8.273, "beta": 110.16}, "sites": [["Ca", "2e", 0.2073, 0.25, 0.4303], ["Ca", "2e", 0.7187, 0.25, 0.9262], ["Ag", "2e", 0.6596, 0.25, 0.2768], ["Si", "2e", 0.1518, 0.25, 0.7876]], "relaxed_in": "r²SCAN", "before_relaxation": {"source": "a calculated one from the Alexandria database", "space_group": "P2_1/m", "cell": {"a": 5.86, "b": 4.535, "c": 8.276, "beta": 110.57}, "sites": [["Ca", "2e", 0.2067, 0.25, 0.4289], ["Ca", "2e", 0.7222, 0.25, 0.9276], ["Ag", "2e", 0.6545, 0.25, 0.2771], ["Si", "2e", 0.1501, 0.25, 0.7874]]}}, "notes_on_the_results": {"notes": ["Another structure of this formula, one built by analogy with a form of Ca₂AgSn, in space group Fm-3m, lies 17 meV per atom above the crystal.", "No moments survive from a start with parallel spins. The first, coarse run had moments, which died in the relaxation."]}, "run_times": {"relaxation_and_ground_state": ["The learned potential PET-MAD, first guess at the structure, which DFT may not use (8 atoms): 11 s on 4 vCPUs (AMD EPYC).", "r²SCAN single point, 3 runs (8 atoms): from 16 s (50 k-points, spin-polarised) to 29 s (160 k-points, spin-polarised, light settings) on 4 vCPUs (Intel Xeon), summing to 61 s.", "r²SCAN single point (8 atoms, 480 k-points): 8 s on 16 vCPUs (Intel Xeon).", "r²SCAN relaxation, 2 runs (8 atoms, 200 k-points, spin-polarised, 5 steps): 28 to 43 s each on 16 vCPUs (Intel Xeon).", "r²SCAN single point with band energies (8 atoms, 240 k-points, bands at 311 k-points): 13 s on 16 vCPUs (Intel Xeon).", "Together these used 29 vCPU-minutes."]}}